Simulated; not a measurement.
{"formula": "Ni2CuSn", "space_group": "Fm-3m", "property": "surface energy and work function", "of": {"face": "(1 1 0)", "termination": "Ni2CuSn, with Ni2CuSn at 2.09 Å beneath it as cut"}, "method": {"name": "r²SCAN on a slab", "program": "dft", "known_error": "In our r²SCAN tests, work functions were 0.2 eV too low on average and up to 0.7 (37 faces of 16 crystals), and five elements' mean surface energies within 21% of measurement; compounds' are untested."}, "notes": ["The slab has no spin, so any moment that Ni would take up at the face is left out.", "The surface stress is rough: in our test on one face of a metal, it went from 0.8 to 1.9 N/m with the mesh and the thickness.", "The cut breaks 16.2 Cu–Sn (2.96 Å), 16.2 Ni–Cu (2.56 Å), 16.2 Ni–Ni (2.96 Å) and 16.2 Ni–Sn (2.56 Å) bonds per nm², for the two new faces together.", "The slab is bare and stoichiometric. A learned potential (PET-OMat) chose its cut and starting positions, from which r²SCAN relaxed it. A reconstruction may have been missed, and no other thickness was tried.", "The values leave out spin–orbit coupling.", "The remaining notes are on the crystal's structure and ground state.", "A real form can lie above another if it is made at high pressure or temperature. DFT can also misrank two forms, as r²SCAN puts rutile above anatase, and hcp Co above bcc."], "structure": {"cell": {"a": 5.916}, "sites": [["Ni", "8c", 0.25, 0.25, 0.25], ["Cu", "4a", 0, 0, 0], ["Sn", "4b", 0.5, 0.5, 0.5]], "relaxed_in": "r²SCAN", "starting_structure": "a measured one from the Crystallography Open Database", "slab": {"atoms": 28, "thickness_A": 14.6, "surface_cell": {"a": 4.18, "b": 5.92, "gamma": 90.0}}}, "values": {"surface_energy_J_per_m2": 1.38, "work_function_eV": 4.71, "tensile_surface_stress_averaged_over_directions_N_per_m": 3.2, "outer_atoms_move_out_from_slab_middle_A": {"Ni": -0.17, "Cu": -0.07, "Sn": 0.28}}, "ground_state": {"method": "r²SCAN", "program": "dft", "energy_above_hull_meV_per_atom": 39, "magnetic_order": "none"}, "notes_on_the_results": {"notes": ["The remaining notes are on the crystal's structure and ground state.", "Another structure of this formula, one from Alexandria in space group Pmmn, lies 7 meV per atom below the crystal."]}, "run_times": {"this_property": ["The learned potential PET-OMat, first guess at the structure, which DFT may not use (4 atoms): 7 s on 4 vCPUs (AMD EPYC).", "The learned potential PET-OMat, screening and relaxations of candidate slabs, 3 runs (at most 112 atoms): from 41 s (1 face) to 2.0 min (7 faces) on 16 vCPUs (AMD EPYC), summing to 3.5 min.", "r²SCAN relaxation in a fixed cell, 5 runs (cell with vacuum): from 20 s (20 atoms, 81 k-points, 4 steps) to 61 s (40 atoms, 45 k-points, 5 steps) on 16 vCPUs (AMD EPYC), summing to 3.1 min.", "r²SCAN single point, 6 runs: from 20 s (20 atoms, 169 k-points, cell with vacuum) to 69 s (40 atoms, 91 k-points, cell with vacuum) on 16 vCPUs (AMD EPYC), summing to 4.2 min.", "r²SCAN single point, 4 runs: from 26 s (4 atoms, 3,211 k-points) to 1.8 min (8 atoms, 1,976 k-points) on 4 vCPUs (AMD EPYC), summing to 3.5 min.", "Together these used 3.1 vCPU-hours.", "These runs were for 5 cuts of its faces together."]}}